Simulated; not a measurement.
{"material": "Si₀.₃₄₃₇₅Ge₀.₆₅₆₂₅/Si₀.₈₇₅Sn₀.₁₂₅ on Si₀.₇₅Ge₀.₂₅(001)", "family": "junctions of silicon, germanium and tin", "design": {"substrate": "Si0.75Ge0.25", "face": "001", "first": "Si0.34375Ge0.65625", "second": "Si0.875Sn0.125"}, "junction": "Si₀.₃₄₃₇₅Ge₀.₆₅₆₂₅/Si₀.₈₇₅Sn₀.₁₂₅ on Si₀.₇₅Ge₀.₂₅(001)", "substrate": "Si0.75Ge0.25", "face": "001", "method": "VASP. Each layer is strained to the substrate's lattice and relaxed in r²SCAN+rVV10. Its band edges are HSE06's, plus the shift that spin–orbit coupling gives the valence edge in r²SCAN. A superlattice of the two, relaxed in r²SCAN, lines them up. An alloy's conduction edge is the centre of its lowest unfolded valley. Its valence edge comes from the centre of its cell's three top levels, split again by the standard three-band formula, with its parents' calculated splitting under this strain and the cell's own strength of spin–orbit coupling.", "check_against_measurements": {"summary": "Against 19 measured junctions on (001), the barrier for holes missed by 0.10 eV on average, which passed narrowly. Most were measured by only one laboratory each, 17 have pure silicon as one side, and only three differ in tin, by up to 10%. The four barriers for electrons all join silicon to alloys with at most 35% germanium, so those in germanium-rich or tin alloys are unchecked, as are junctions of germanium with its tin alloys, the (110) face and the gaps.", "properties": {"barrier for holes": {"bar": "met", "least_change_taken_as_resolved": "0.2 eV"}, "barrier for electrons": {"bar": "missed, with only four measured junctions against the six needed, though those were 0.05 eV off on average", "least_change_taken_as_resolved": "0.2 eV"}}}, "limits": "The atoms are at rest and the interfaces abrupt. Each layer is taken as coherent and uniform, whether or not it could be grown so. This method's gaps are mostly too small, by up to about 0.3 eV in cubic III–V compounds, 0.5 in cubic II–VI ones and 0.9 in ZnO, so it can close a narrow gap that is really open. Against the centre of the top levels in cells of 256 atoms, in r²SCAN without spin–orbit coupling, an alloy's valence edge was mostly within 0.04 eV, but up to 0.12 too low in alloys of very unlike anions, whose highest, partly localised level lay up to 0.18 above it. The small cell also mixes the valleys, so the conduction edge can lie 0.3 eV above the cell's lowest level, and is then uncertain by about 0.1.", "definition": "A barrier is the step in energy that a carrier meets in passing from the first layer into the second, as the mean of the superlattice's two interfaces. For electrons it is the second layer's conduction edge less the first's, and for holes the first layer's valence edge less the second's.", "barriers_eV": {"HSE06": {"electrons": -0.267, "holes": 0.193}, "HSE06 with spin–orbit coupling": {"electrons": -0.267, "holes": 0.198}}, "alignment_as_calculated": "of type II, with electrons in the second layer and holes in the first, whose edges lie 0.52 eV apart, though its smaller barrier is near enough to zero for the method's error to change the type", "first_layer": {"material": "Si0.34375Ge0.65625", "cell": "one special quasirandom structure of 32 atoms", "unstrained_a_by_Vegards_law_A": 5.575, "mean_strain_in_plane_percent": -1.6, "strain_along_growth_axis_percent": 0.97, "mean_tensile_stress_in_plane_GPa": -2.5, "mean_bond_lengths_A": {"Ge–Ge": 2.422, "Si–Ge": 2.385, "Si–Si": 2.348}, "band_gap_eV": {"HSE06": 0.861, "HSE06 with spin–orbit coupling": 0.789}, "HSE06_valleys_above_conduction_edge_eV": {"Δ": [0.0, 0.0, 0.21], "X": [0.15, 0.12, 0.32], "L": [0.39, 0.37, 0.35, 0.37], "Γ": [1.27]}, "splitting_of_top_two_valence_bands_from_its_parents_under_this_strain_eV": 0.095, "small_cells_own_highest_level_above_the_valence_edge_eV": -0.001, "structure_before_relaxing": {"cell_A": [[7.758, 0.0, 0.0], [0.0, 7.758, 0.0], [0.0, 0.0, 11.32]], "symbols": ["Ge", "Ge", "Ge", "Si", "Si", "Ge", "Ge", "Ge", "Ge", "Ge", "Si", "Ge", "Si", "Si", "Si", "Ge", "Ge", "Ge", "Ge", "Ge", "Si", "Si", "Ge", "Ge", "Ge", "Si", "Si", "Ge", "Ge", "Ge", "Si", "Ge"], "positions_A": [[0.0, 0.0, 0.708], [1.94, 0.0, 2.122], [1.94, 1.94, 3.537], [0.0, 1.94, 4.952], [0.0, 0.0, 6.367], [1.94, 0.0, 7.782], [1.94, 1.94, 9.197], [0.0, 1.94, 10.612], [0.0, 3.879, 0.708], [1.94, 3.879, 2.122], [1.94, 5.819, 3.537], [0.0, 5.819, 4.952], [0.0, 3.879, 6.367], [1.94, 3.879, 7.782], [1.94, 5.819, 9.197], [0.0, 5.819, 10.612], [3.879, 0.0, 0.708], [5.819, 0.0, 2.122], [5.819, 1.94, 3.537], [3.879, 1.94, 4.952], [3.879, 0.0, 6.367], [5.819, 0.0, 7.782], [5.819, 1.94, 9.197], [3.879, 1.94, 10.612], [3.879, 3.879, 0.708], [5.819, 3.879, 2.122], [5.819, 5.819, 3.537], [3.879, 5.819, 4.952], [3.879, 3.879, 6.367], [5.819, 3.879, 7.782], [5.819, 5.819, 9.197], [3.879, 5.819, 10.612]]}, "structure_after_relaxing": {"cell_A": [[7.758, 0.0, 0.0], [0.0, 7.758, 0.0], [0.0, 0.0, 11.258]], "symbols": ["Ge", "Ge", "Ge", "Si", "Si", "Ge", "Ge", "Ge", "Ge", "Ge", "Si", "Ge", "Si", "Si", "Si", "Ge", "Ge", "Ge", "Ge", "Ge", "Si", "Si", "Ge", "Ge", "Ge", "Si", "Si", "Ge", "Ge", "Ge", "Si", "Ge"], "positions_A": [[0.004, -0.016, 0.698], [1.932, -0.027, 2.139], [1.91, 1.932, 3.564], [-0.005, 1.942, 4.985], [-0.027, 0.008, 6.326], [1.936, -0.027, 7.706], [1.935, 1.966, 9.114], [-0.004, 1.94, 10.556], [-0.03, 3.897, 0.719], [1.937, 3.905, 2.143], [1.936, 5.825, 3.542], [-0.003, 5.815, 4.929], [0.023, 3.87, 6.332], [1.91, 3.906, 7.728], [1.931, 5.796, 9.109], [-0.004, 5.819, 10.499], [3.875, -0.012, 0.702], [5.826, -0.026, 2.138], [5.849, 1.968, 3.541], [3.885, 1.917, 4.965], [3.907, -0.017, 6.346], [5.823, -0.028, 7.707], [5.822, 1.908, 9.109], [3.882, 1.945, 10.55], [3.91, 3.893, 0.725], [5.823, 3.906, 2.142], [5.824, 5.794, 3.52], [3.884, 5.841, 4.907], [3.854, 3.895, 6.354], [5.849, 3.905, 7.73], [5.826, 5.845, 9.105], [3.882, 5.815, 10.492]]}}, "second_layer": {"material": "Si0.875Sn0.125", "cell": "one special quasirandom structure of 32 atoms", "unstrained_a_by_Vegards_law_A": 5.569, "mean_strain_in_plane_percent": -1.49, "strain_along_growth_axis_percent": 1.04, "mean_tensile_stress_in_plane_GPa": -2.4, "mean_bond_lengths_A": {"Si–Si": 2.358, "Si–Sn": 2.522, "Sn–Sn": 2.681}, "band_gap_eV": {"HSE06": 0.787, "HSE06 with spin–orbit coupling": 0.721}, "HSE06_valleys_above_conduction_edge_eV": {"Δ": [0.0, 0.0, 0.15], "X": [0.04, 0.08, 0.18], "L": [0.91, 0.89, 0.9, 0.89], "Γ": [1.84]}, "splitting_of_top_two_valence_bands_from_its_parents_under_this_strain_eV": 0.086, "small_cells_own_highest_level_above_the_valence_edge_eV": 0.069, "structure_before_relaxing": {"cell_A": [[7.758, 0.0, 0.0], [0.0, 7.758, 0.0], [0.0, 0.0, 11.296]], "symbols": ["Si", "Si", "Si", "Si", "Si", "Si", "Si", "Si", "Si", "Si", "Si", "Si", "Si", "Si", "Si", "Si", "Si", "Si", "Si", "Sn", "Si", "Sn", "Si", "Sn", "Si", "Si", "Si", "Si", "Si", "Si", "Sn", "Si"], "positions_A": [[0.0, 0.0, 0.706], [1.94, 0.0, 2.118], [1.94, 1.94, 3.53], [0.0, 1.94, 4.942], [0.0, 0.0, 6.354], [1.94, 0.0, 7.766], [1.94, 1.94, 9.178], [0.0, 1.94, 10.59], [0.0, 3.879, 0.706], [1.94, 3.879, 2.118], [1.94, 5.819, 3.53], [0.0, 5.819, 4.942], [0.0, 3.879, 6.354], [1.94, 3.879, 7.766], [1.94, 5.819, 9.178], [0.0, 5.819, 10.59], [3.879, 0.0, 0.706], [5.819, 0.0, 2.118], [5.819, 1.94, 3.53], [3.879, 1.94, 4.942], [3.879, 0.0, 6.354], [5.819, 0.0, 7.766], [5.819, 1.94, 9.178], [3.879, 1.94, 10.59], [3.879, 3.879, 0.706], [5.819, 3.879, 2.118], [5.819, 5.819, 3.53], [3.879, 5.819, 4.942], [3.879, 3.879, 6.354], [5.819, 3.879, 7.766], [5.819, 5.819, 9.178], [3.879, 5.819, 10.59]]}, "structure_after_relaxing": {"cell_A": [[7.758, 0.0, 0.0], [0.0, 7.758, 0.0], [0.0, 0.0, 11.253]], "symbols": ["Si", "Si", "Si", "Si", "Si", "Si", "Si", "Si", "Si", "Si", "Si", "Si", "Si", "Si", "Si", "Si", "Si", "Si", "Si", "Sn", "Si", "Sn", "Si", "Sn", "Si", "Si", "Si", "Si", "Si", "Si", "Sn", "Si"], "positions_A": [[0.022, 0.006, 0.704], [1.902, -0.017, 2.14], [1.825, 1.954, 3.397], [0.038, 1.957, 4.865], [0.133, -0.009, 6.168], [1.886, -0.043, 7.732], [1.83, 1.936, 9.035], [0.032, 1.965, 10.56], [0.041, 3.886, 0.724], [1.903, 3.892, 2.136], [1.92, 5.793, 3.515], [0.022, 5.797, 4.887], [0.028, 3.887, 6.273], [1.905, 3.914, 7.741], [1.909, 5.815, 9.179], [0.132, 5.813, 10.679], [3.859, -0.082, 0.836], [5.859, -0.039, 2.112], [5.935, 1.937, 3.42], [3.848, 1.952, 4.875], [3.73, -0.116, 6.305], [5.852, 0.064, 7.631], [5.946, 2.065, 9.127], [3.866, 1.958, 10.562], [3.845, 3.967, 0.857], [5.86, 3.914, 2.113], [5.84, 5.816, 3.544], [3.857, 5.785, 4.901], [3.865, 3.969, 6.409], [5.865, 3.833, 7.639], [5.818, 5.72, 9.295], [3.728, 5.809, 10.697]]}}, "superlattice_before_relaxing": {"cell_A": [[7.758, 0.0, 0.0], [0.0, 7.758, 0.0], [0.0, 0.0, 33.767]], "symbols": ["Ge", "Ge", "Ge", "Si", "Si", "Ge", "Ge", "Ge", "Ge", "Ge", "Si", "Ge", "Si", "Si", "Si", "Ge", "Ge", "Ge", "Ge", "Ge", "Si", "Si", "Ge", "Ge", "Ge", "Si", "Si", "Ge", "Ge", "Ge", "Si", "Ge", "Ge", "Ge", "Ge", "Si", "Ge", "Ge", "Si", "Ge", "Ge", "Ge", "Ge", "Ge", "Ge", "Si", "Si", "Ge", "Si", "Si", "Si", "Si", "Si", "Si", "Si", "Si", "Si", "Si", "Si", "Si", "Si", "Si", "Si", "Si", "Si", "Si", "Si", "Sn", "Si", "Sn", "Si", "Sn", "Si", "Si", "Si", "Si", "Si", "Si", "Sn", "Si", "Si", "Si", "Si", "Si", "Si", "Si", "Si", "Si", "Si", "Si", "Si", "Sn", "Si", "Si", "Si", "Si"], "positions_A": [[0.004, 7.743, 0.698], [1.932, 7.731, 2.139], [1.91, 1.932, 3.564], [7.754, 1.942, 4.985], [7.731, 0.008, 6.326], [1.936, 7.731, 7.706], [1.935, 1.966, 9.114], [7.754, 1.94, 10.556], [7.728, 3.897, 0.719], [1.937, 3.905, 2.143], [1.936, 5.825, 3.542], [7.755, 5.815, 4.929], [0.023, 3.87, 6.332], [1.91, 3.906, 7.728], [1.931, 5.796, 9.109], [7.755, 5.819, 10.499], [3.875, 7.747, 0.702], [5.826, 7.732, 2.138], [5.849, 1.968, 3.541], [3.885, 1.917, 4.965], [3.907, 7.741, 6.346], [5.823, 7.73, 7.707], [5.822, 1.908, 9.109], [3.882, 1.945, 10.55], [3.91, 3.893, 0.725], [5.823, 3.906, 2.142], [5.824, 5.794, 3.52], [3.884, 5.841, 4.907], [3.854, 3.895, 6.354], [5.849, 3.905, 7.73], [5.826, 5.845, 9.105], [3.882, 5.815, 10.492], [0.004, 7.743, 11.956], [1.932, 7.731, 13.397], [1.91, 1.932, 14.822], [7.754, 1.942, 16.242], [7.728, 3.897, 11.977], [1.937, 3.905, 13.401], [1.936, 5.825, 14.799], [7.755, 5.815, 16.187], [3.875, 7.747, 11.96], [5.826, 7.732, 13.395], [5.849, 1.968, 14.799], [3.885, 1.917, 16.223], [3.91, 3.893, 11.983], [5.823, 3.906, 13.4], [5.824, 5.794, 14.778], [3.884, 5.841, 16.165], [0.022, 0.006, 17.59], [1.902, 7.741, 19.027], [1.825, 1.954, 20.283], [0.038, 1.957, 21.751], [0.133, 7.75, 23.054], [1.886, 7.715, 24.619], [1.83, 1.936, 25.921], [0.032, 1.965, 27.446], [0.041, 3.886, 17.611], [1.903, 3.892, 19.022], [1.92, 5.793, 20.402], [0.022, 5.797, 21.773], [0.028, 3.887, 23.159], [1.905, 3.914, 24.627], [1.909, 5.815, 26.066], [0.132, 5.813, 27.565], [3.859, 7.677, 17.722], [5.859, 7.72, 18.999], [5.935, 1.937, 20.306], [3.848, 1.952, 21.761], [3.73, 7.642, 23.191], [5.852, 0.064, 24.517], [5.946, 2.065, 26.014], [3.866, 1.958, 27.448], [3.845, 3.967, 17.743], [5.86, 3.914, 18.999], [5.84, 5.816, 20.431], [3.857, 5.785, 21.788], [3.865, 3.969, 23.295], [5.865, 3.833, 24.525], [5.818, 5.72, 26.182], [3.728, 5.809, 27.583], [0.022, 0.006, 28.844], [1.902, 7.741, 30.28], [1.825, 1.954, 31.537], [0.038, 1.957, 33.005], [0.041, 3.886, 28.864], [1.903, 3.892, 30.276], [1.92, 5.793, 31.655], [0.022, 5.797, 33.027], [3.859, 7.677, 28.976], [5.859, 7.72, 30.252], [5.935, 1.937, 31.56], [3.848, 1.952, 33.014], [3.845, 3.967, 28.997], [5.86, 3.914, 30.253], [5.84, 5.816, 31.684], [3.857, 5.785, 33.041]]}, "superlattice_after_relaxing": {"cell_A": [[7.758, 0.0, 0.0], [0.0, 7.758, 0.0], [0.0, 0.0, 33.767]], "symbols": ["Ge", "Ge", "Ge", "Si", "Si", "Ge", "Ge", "Ge", "Ge", "Ge", "Si", "Ge", "Si", "Si", "Si", "Ge", "Ge", "Ge", "Ge", "Ge", "Si", "Si", "Ge", "Ge", "Ge", "Si", "Si", "Ge", "Ge", "Ge", "Si", "Ge", "Ge", "Ge", "Ge", "Si", "Ge", "Ge", "Si", "Ge", "Ge", "Ge", "Ge", "Ge", "Ge", "Si", "Si", "Ge", "Si", "Si", "Si", "Si", "Si", "Si", "Si", "Si", "Si", "Si", "Si", "Si", "Si", "Si", "Si", "Si", "Si", "Si", "Si", "Sn", "Si", "Sn", "Si", "Sn", "Si", "Si", "Si", "Si", "Si", "Si", "Sn", "Si", "Si", "Si", "Si", "Si", "Si", "Si", "Si", "Si", "Si", "Si", "Si", "Sn", "Si", "Si", "Si", "Si"], "positions_A": [[-0.021, 7.763, 0.626], [1.9, 7.722, 2.115], [1.909, 1.93, 3.546], [7.755, 1.944, 4.982], [7.732, 0.019, 6.345], [1.939, 7.734, 7.72], [1.937, 1.966, 9.135], [7.756, 1.936, 10.585], [7.721, 3.884, 0.656], [1.909, 3.919, 2.136], [1.899, 5.83, 3.547], [7.759, 5.815, 4.978], [0.026, 3.859, 6.352], [1.912, 3.902, 7.744], [1.93, 5.794, 9.124], [7.757, 5.819, 10.524], [3.893, 7.642, 0.75], [5.854, 7.717, 2.153], [5.848, 1.973, 3.532], [3.882, 1.916, 4.961], [3.906, 7.738, 6.346], [5.82, 7.731, 7.718], [5.819, 1.904, 9.13], [3.88, 1.944, 10.573], [3.911, 4.005, 0.767], [5.845, 3.925, 2.141], [5.86, 5.791, 3.545], [3.879, 5.842, 4.89], [3.85, 3.898, 6.354], [5.846, 3.901, 7.743], [5.827, 5.846, 9.121], [3.881, 5.812, 10.513], [0.012, 7.738, 12.0], [1.945, 7.728, 13.454], [1.916, 1.939, 14.882], [7.745, 1.934, 16.291], [7.728, 3.896, 12.012], [1.942, 3.901, 13.437], [1.955, 5.81, 14.851], [7.742, 5.814, 16.185], [3.868, 7.746, 11.983], [5.814, 7.731, 13.42], [5.846, 1.956, 14.838], [3.896, 1.935, 16.294], [3.911, 3.889, 12.01], [5.818, 3.899, 13.437], [5.805, 5.797, 14.803], [3.898, 5.813, 16.249], [-0.011, -0.027, 17.614], [1.92, 7.718, 18.976], [1.824, 1.961, 20.209], [0.064, 1.958, 21.729], [0.147, 7.742, 23.023], [1.887, 7.713, 24.601], [1.829, 1.937, 25.898], [0.039, 1.972, 27.429], [-0.02, 3.894, 17.601], [1.919, 3.907, 18.928], [1.947, 5.78, 20.359], [0.032, 5.791, 21.728], [0.039, 3.89, 23.134], [1.905, 3.916, 24.611], [1.911, 5.816, 26.047], [0.143, 5.813, 27.553], [3.896, 7.744, 17.677], [5.846, 7.73, 19.02], [5.942, 1.932, 20.33], [3.826, 1.955, 21.734], [3.725, 7.646, 23.173], [5.859, 0.065, 24.492], [5.95, 2.068, 25.997], [3.861, 1.964, 27.429], [3.903, 3.883, 17.667], [5.846, 3.893, 19.019], [5.819, 5.811, 20.423], [3.853, 5.78, 21.784], [3.862, 3.963, 23.283], [5.871, 3.834, 24.504], [5.819, 5.721, 26.172], [3.718, 5.808, 27.572], [0.029, 0.014, 28.822], [1.896, 7.76, 30.279], [1.825, 1.939, 31.601], [-0.034, 1.948, 32.995], [0.058, 3.887, 28.859], [1.897, 3.889, 30.321], [1.912, 5.829, 31.674], [-0.014, 5.82, 33.02], [3.847, 7.682, 28.957], [5.858, 7.724, 30.207], [5.927, 1.946, 31.494], [3.906, 1.946, 33.02], [3.822, 3.968, 28.993], [5.857, 3.924, 30.206], [5.845, 5.822, 31.633], [3.89, 5.822, 33.0]]}, "run_times": ["r²SCAN+rVV10 relaxation of a strained layer in VASP, 2 runs (32 atoms): 1,141 to 1,434 s each on 16 vCPUs (AMD EPYC).", "r²SCAN and HSE06 levels of a strained layer in VASP, 2 runs (32 atoms): 588 to 2,041 s each on 16 vCPUs (AMD EPYC).", "r²SCAN levels of a strained layer, without and with spin–orbit coupling, in VASP, 2 runs (32 atoms): 381 to 624 s each on 16 vCPUs (AMD EPYC).", "r²SCAN relaxation of the superlattice in VASP (96 atoms): 645 s on 60 vCPUs (Intel Xeon)."]}